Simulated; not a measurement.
{"formula": "NaSrPaO4", "space_group": "Imma", "property": "refractive index and optical absorption", "method": {"name": "r²SCAN by independent particles, moved to HSE06's gap, without excitons, local fields, phonons or spin–orbit coupling", "program": "dft", "known_error": "In our tests on 54 crystals with direct gaps over 1.2 eV, it missed the refractive index measured below the gap by 3% on average, while Abbe numbers were about a quarter too high, and absorption near the edge was often only half the measured."}, "notes": ["If p, d or f levels of Pa form a band edge, spin–orbit coupling mixes them, which can brighten a weak or forbidden transition, though not one that parity forbids, and can shrink the spread between polarisations. r²SCAN misplaces the f levels of Pa, so the transitions from or to them are unreliable.", "The onsets share the error of HSE06's gap. In our three tests on gaps that end in an empty f level, HSE06 without spin–orbit coupling lay 0 to 1.1 eV above the measured optical gap.", "Coordinates of k are in the reciprocal axes of the conventional cell.", "The remaining notes are on the crystal's structure and ground state.", "Few compounds of Pa have been made, so a missing competing phase is likelier than usual.", "Where empty 5f levels set the gap, that in r²SCAN can be far narrower than a hybrid functional's, and we haven't tested it against measurement.", "With spin–orbit coupling a gap in r²SCAN is usually too narrow, so it needn't be nearer the real one than the gap without."], "caution": "Some of these results are doubtful; see the notes after them.", "structure": {"cell": {"a": 7.135, "b": 7.158, "c": 10.124}, "sites": [["Na", "4e", 0, 0.25, 0.5957], ["Sr", "4a", 0, 0, 0], ["Pa", "4c", 0.25, 0.25, 0.25], ["O", "8h", 0, 0.0556, 0.2454], ["O", "8i", 0.2347, 0.25, 0.0444]], "relaxed_in": "r²SCAN", "starting_structure": "a calculated one from the Alexandria database"}, "values": {"refractive_index_at_long_wavelengths": 1.74, "electronic_permittivity": 3.04, "refractive_index_at_589_nm": 1.77, "refractive_index_at_589_nm_by_polarisation": {"along a": 1.8, "along b": 1.69, "along c": 1.81}, "birefringence_at_long_wavelengths": 0.109, "birefringence_at_589_nm": 0.115, "abbe_number": 41, "onset_of_direct_absorption_at_1_per_μm_eV": 5.68, "onset_above_band_gap_eV": 0.5, "onset_of_direct_absorption_at_10_per_μm_eV": 6.04, "direct_absorption_at_589_nm_per_μm": 0, "efficiency_of_an_ideal_solar_cell_0.5_μm_thick_by_direct_absorption_percent": 0.0}, "ground_state": {"method": "r²SCAN", "program": "dft", "energy_above_hull_meV_per_atom": 93, "magnetic_order": "none"}, "notes_on_the_results": {"notes": ["Every transition is moved up by 1.50 eV, which makes the least direct gap 5.23 eV, as in HSE06. The band gap in HSE06 is 5.18 eV, and without phonons nothing is absorbed between the two.", "The transition across r²SCAN's least direct gap, at a point near k = (0, 0, 0.33), is weak: its Kane energy 2|p|²/m is 0.02 eV, as a mean over polarisations (0.00 along a, 0.00 along b and 0.05 along c). The first transition at that point whose mean Kane energy is 1 eV or more lies 1.89 eV higher.", "Direct absorption that is under 1 per μm, but can still matter in a thick piece, begins at the least direct gap of 5.23 eV.", "Some polarisation reaches 1 per μm at 5.23 eV, but from 5.32 to 5.57 eV none does, and only at 5.74 eV do they all. By axis, it is first reached at 5.72 eV along a, 5.64 eV along b and 5.23 eV along c. In between, the strongest absorption falls back to 0.36 per μm, at 5.44 eV.", "Up to 12 eV, the mean ε₂, smoothed by 0.1 eV, has a peak of 4.0 at 8.5 eV.", "Spin–orbit coupling, which is left out, narrows the least direct gap by 0.20 eV, and may move the onsets by as much.", "A weaker band lies below the main absorption, and the onset at 1 per μm may be either's."]}, "run_times": {"this_property": ["HSE06 single point with band energies (14 atoms, 3×3×3 k-mesh, bands at 6 k-points): 92 s on 16 vCPUs (Intel Xeon).", "r²SCAN single point with independent-particle optics (14 atoms, 72 k-points, 36-point k-mesh for the optics, 142 bands, k·p interpolation between the k-points): 1.7 min on 4 vCPUs (Intel Xeon).", "r²SCAN single point with independent-particle optics (14 atoms, 72 k-points, 1 k-point for the optics, 62 empty bands): 33 s on 4 vCPUs (Intel Xeon).", "Together these used 34 vCPU-minutes."]}}